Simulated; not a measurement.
{"material": "monolayer PbI₂ on Pd(100)", "family": "contacts to monolayer semiconductors", "design": {"channel": "PbI2", "contact": "Pd", "face": "(100)"}, "system": "monolayer PbI₂ on Pd(100)", "channel": "PbI₂", "contact": "Pd", "contact_structure": "fcc", "contact_face": "(100)", "method": "One unstrained sheet on a slab of the contact, relaxed in r²SCAN+rVV10 by our DFT code, with 0.1 eV of Gaussian smearing, from a structure that the learned potential PET-MAD had chosen and relaxed. The Fermi level and the electrostatic potential are from r²SCAN+rVV10 single points in our DFT code. The work of separation is from r²SCAN+rVV10 single points on the whole and its two parts, in our DFT code. The free sheet's HSE06 band edges, from our DFT code, with spin–orbit shifts from HSE06 runs with and without the coupling in our DFT code, are placed by the electrostatic potential at the sheet's innermost atoms. The values are the cells' weighted mean. The check against measurements used spin–orbit shifts from r²SCAN+rVV10 in VASP, and wasn't repeated with the shifts that are used here.", "check_against_measurements": {"summary": "Against published spectra of 18 monolayers on clean conductors (such as those of Bruix et al.), hole barriers were 0.20 eV off (root mean square, and 0.64 at worst), and the change from one channel to another 0.13 eV off, while three monolayer transistors' electron barriers (Xing et al. and Liu et al.) were 0.16 to 0.63 eV under the calculated ones. The change from one contact to another is much less sure: in those spectra it was 0.23 eV off, no better than predicting no change (0.20), and in devices, mostly of thicker flakes that were calculated as one sheet, it was 0.34 eV off against 0.42, a gain that rests on one laboratory's series, with only 5 of 14 large calculated changes measured at half their size or more. One more measured contact gave no result, as its relaxation didn't settle. A later comparison, with one spectrum each of MoSSe, WSSe, PtTe₂, phosphorene, arsenene and PbI₂ (such as that of Sakano et al.), was worse: their hole barriers were 0.38 eV off (0.73 for phosphorene), and a change of channel 0.41 eV, against 0.73 for predicting none. Beyond those, only the dichalcogenides of Mo and W, PtSe₂, InSe and GaSe were compared. The other properties, the metallic compounds and most of the other contacts weren't.", "properties": {"electron barrier": {"bar": "missed, with an error of 0.23 eV in a change of contact in spectra, against 0.20 for predicting no change, though it met the bar in devices and, over all the spectra, for a change of channel", "least_change_taken_as_resolved": "0.45 eV"}, "hole barrier": {"bar": "missed, with an error of 0.23 eV in a change of contact in spectra, against 0.20 for predicting no change, though it met the bar in devices and, over all the spectra, for a change of channel", "least_change_taken_as_resolved": "0.45 eV"}}, "failed": {"a barrier's change between two contacts, against spectra": "an error in a change of 0.23 eV, against a bar of 0.40 and 0.20 for predicting no change, though it beat that against devices"}}, "limits": "This is an ideal, clean and static contact to an undoped sheet, unlike a metal that is evaporated straight onto one. The free sheet's edges are moved rigidly, which leaves out the contact's screening of the gap and the mixing of their states. Barriers read from transistors can be far lower. Only pure Fe, Co and Ni have spin, and no charge density wave is looked for, though a contact's free top layer can relax into one. The sheet can shift one thin slab's work function by up to about 0.3 eV.", "caution": "Some of these results are doubtful; see the notes after them.", "definitions": "The electron barrier is the sheet's conduction edge less the Fermi level, and the hole barrier the Fermi level less its valence edge. The spacing is between the two facing planes of atoms. The work of separation parts the two without letting either relax.", "free_sheet": {"structure": "1T", "lattice_A": [4.556, 4.556], "ionisation_energy_eV": 6.732, "electron_affinity_eV": 4.278}, "values": {"electron_barrier_eV": 0.833, "hole_barrier_eV": 1.621, "work_function_of_slab_underside_eV": 5.178, "vacuum_level_change_on_adding_sheet_eV": -0.302, "rigid_work_of_separation_J_per_m2": 1.531, "spacing_between_outer_planes_A": 2.271}, "cells": [{"contact_thickness": "5 planes", "contact_strains": [0.0144, -0.0239], "area_A2": 89.87, "weight": 0.5, "values": {"electron_barrier_eV": 0.83, "hole_barrier_eV": 1.624, "work_function_of_slab_underside_eV": 5.172, "vacuum_level_change_on_adding_sheet_eV": -0.296, "rigid_work_of_separation_J_per_m2": 1.528, "spacing_between_outer_planes_A": 2.275}, "largest_force_eV_per_A": 0.025, "structure_from_learned_potential": {"cell_A": [[0.0, 7.891, 0.0], [-11.389, -3.945, 0.0], [0.0, 0.0, 28.306]], "symbols": ["I", "Pb", "I", "I", "Pb", "I", "I", "Pb", "I", "I", "Pb", "I", "I", "Pb", "I", "Pd", "Pd", "Pd", "Pd", "Pd", "Pd", "Pd", "Pd", "Pd", "Pd", "Pd", "Pd", "Pd", "Pd", "Pd", "Pd", "Pd", "Pd", "Pd", "Pd", "Pd", "Pd", "Pd", "Pd", "Pd", "Pd", "Pd", "Pd", "Pd", "Pd", "Pd", "Pd", "Pd", "Pd", "Pd", "Pd", "Pd", "Pd", "Pd", "Pd", "Pd", "Pd", "Pd", "Pd", "Pd", "Pd", "Pd", "Pd", "Pd", "Pd", "Pd", "Pd", "Pd", "Pd", "Pd", "Pd", "Pd", "Pd", "Pd", "Pd"], "positions_A": [[-13.479, 3.735, 20.804], [-13.628, 6.503, 19.404], [-11.383, 5.941, 16.92], [-9.28, 3.726, 20.792], [-9.15, 6.5, 19.397], [-6.954, 5.076, 17.287], [-11.382, 8.002, 20.9], [-11.384, 10.026, 16.967], [-8.306, 8.876, 17.216], [-4.435, 3.918, 21.306], [-4.632, 6.6, 19.454], [-3.066, 4.938, 17.217], [-6.946, 7.863, 21.298], [-6.744, 10.543, 19.438], [-4.413, 9.018, 17.293], [-1.896, 5.929, 14.921], [-11.392, 0.034, 14.971], [-3.846, 3.892, 14.885], [-1.935, 1.975, 14.889], [0.001, 0.016, 14.926], [-7.61, 3.912, 14.918], [-5.726, 1.959, 14.926], [-3.784, -0.031, 14.918], [-9.494, 1.978, 14.918], [-7.541, -0.053, 14.884], [-5.662, -1.989, 14.926], [-9.453, -1.968, 14.89], [-1.898, 0.0, 12.913], [-11.389, 1.973, 12.913], [-3.796, 5.918, 12.913], [-1.898, 3.945, 12.913], [-11.389, -1.973, 12.913], [-7.593, -1.973, 12.913], [-5.695, 3.945, 12.913], [-3.796, 1.973, 12.913], [-9.491, 3.945, 12.913], [-7.593, 1.973, 12.913], [-5.695, 0.0, 12.913], [-9.491, 0.0, 12.913], [-1.898, 1.973, 10.934], [-11.389, -3.945, 10.934], [-3.796, 0.0, 10.934], [-1.898, 5.918, 10.934], [-11.389, 0.0, 10.934], [-7.593, 0.0, 10.934], [-5.695, -1.973, 10.934], [-3.796, 3.945, 10.934], [-9.491, -1.973, 10.934], [-7.593, 3.945, 10.934], [-5.695, 1.973, 10.934], [-9.491, 1.973, 10.934], [-1.898, 3.945, 8.955], [-11.389, -1.973, 8.955], [-3.796, 1.973, 8.955], [-1.898, 0.0, 8.955], [-11.389, 1.973, 8.955], [-7.593, 1.973, 8.955], [-5.695, 0.0, 8.955], [-3.796, 5.918, 8.955], [-9.491, 0.0, 8.955], [-7.593, -1.973, 8.955], [-5.695, 3.945, 8.955], [-9.491, 3.945, 8.955], [-1.898, 5.918, 7.0], [-11.389, 0.0, 7.0], [-3.796, 3.945, 7.0], [-1.898, 1.973, 7.0], [-11.389, -3.945, 7.0], [-7.593, 3.945, 7.0], [-5.695, 1.973, 7.0], [-3.796, 0.0, 7.0], [-9.491, 1.973, 7.0], [-7.593, 0.0, 7.0], [-5.695, -1.973, 7.0], [-9.491, -1.973, 7.0]]}, "structure_after_dft": {"cell_A": [[0.0, 7.891, 0.0], [-11.389, -3.945, 0.0], [0.0, 0.0, 28.306]], "symbols": ["I", "Pb", "I", "I", "Pb", "I", "I", "Pb", "I", "I", "Pb", "I", "I", "Pb", "I", "Pd", "Pd", "Pd", "Pd", "Pd", "Pd", "Pd", "Pd", "Pd", "Pd", "Pd", "Pd", "Pd", "Pd", "Pd", "Pd", "Pd", "Pd", "Pd", "Pd", "Pd", "Pd", "Pd", "Pd", "Pd", "Pd", "Pd", "Pd", "Pd", "Pd", "Pd", "Pd", "Pd", "Pd", "Pd", "Pd", "Pd", "Pd", "Pd", "Pd", "Pd", "Pd", "Pd", "Pd", "Pd", "Pd", "Pd", "Pd", "Pd", "Pd", "Pd", "Pd", "Pd", "Pd", "Pd", "Pd", "Pd", "Pd", "Pd", "Pd"], "positions_A": [[-13.542, 3.683, 20.756], [-13.607, 6.468, 19.361], [-11.387, 5.88, 16.907], [-9.225, 3.688, 20.755], [-9.165, 6.471, 19.358], [-6.984, 5.057, 17.24], [-11.386, 7.919, 20.936], [-11.39, 10.026, 16.909], [-8.327, 8.852, 17.208], [-4.398, 3.916, 21.258], [-4.682, 6.577, 19.364], [-3.059, 4.896, 17.209], [-6.981, 7.865, 21.252], [-6.695, 10.527, 19.359], [-4.4, 8.994, 17.24], [-1.907, 5.926, 14.883], [-11.387, 0.018, 14.944], [-3.852, 3.9, 14.863], [-1.947, 1.986, 14.88], [-0.004, 0.023, 14.876], [-7.599, 3.919, 14.878], [-5.724, 1.967, 14.899], [-3.785, -0.027, 14.877], [-9.482, 1.987, 14.883], [-7.542, -0.046, 14.863], [-5.664, -1.974, 14.898], [-9.443, -1.965, 14.879], [-1.898, 0.0, 12.899], [-11.389, 1.973, 12.899], [-3.796, 5.918, 12.899], [-1.898, 3.945, 12.899], [-11.389, -1.973, 12.899], [-7.593, -1.973, 12.899], [-5.695, 3.945, 12.899], [-3.796, 1.973, 12.899], [-9.491, 3.945, 12.899], [-7.593, 1.973, 12.899], [-5.695, 0.0, 12.899], [-9.491, 0.0, 12.899], [-1.898, 1.973, 10.938], [-11.389, -3.945, 10.938], [-3.796, 0.0, 10.938], [-1.898, 5.918, 10.938], [-11.389, 0.0, 10.938], [-7.593, 0.0, 10.938], [-5.695, -1.973, 10.938], [-3.796, 3.945, 10.938], [-9.491, -1.973, 10.938], [-7.593, 3.945, 10.938], [-5.695, 1.973, 10.938], [-9.491, 1.973, 10.938], [-1.898, 3.945, 8.987], [-11.389, -1.973, 8.987], [-3.796, 1.973, 8.987], [-1.898, 0.0, 8.987], [-11.389, 1.973, 8.987], [-7.593, 1.973, 8.987], [-5.695, 0.0, 8.987], [-3.796, 5.918, 8.987], [-9.491, 0.0, 8.987], [-7.593, -1.973, 8.987], [-5.695, 3.945, 8.987], [-9.491, 3.945, 8.987], [-1.898, 5.918, 7.047], [-11.389, 0.0, 7.047], [-3.796, 3.945, 7.047], [-1.898, 1.973, 7.047], [-11.389, -3.945, 7.047], [-7.593, 3.945, 7.047], [-5.695, 1.973, 7.047], [-3.796, 0.0, 7.047], [-9.491, 1.973, 7.047], [-7.593, 0.0, 7.047], [-5.695, -1.973, 7.047], [-9.491, -1.973, 7.047]]}}, {"contact_thickness": "6 planes", "contact_strains": [0.0144, -0.0239], "area_A2": 89.87, "weight": 0.5, "values": {"electron_barrier_eV": 0.835, "hole_barrier_eV": 1.619, "work_function_of_slab_underside_eV": 5.184, "vacuum_level_change_on_adding_sheet_eV": -0.308, "rigid_work_of_separation_J_per_m2": 1.534, "spacing_between_outer_planes_A": 2.266}, "largest_force_eV_per_A": 0.028, "structure_from_learned_potential": {"cell_A": [[0.0, 7.891, 0.0], [-11.389, -3.945, 0.0], [0.0, 0.0, 30.282]], "symbols": ["I", "Pb", "I", "I", "Pb", "I", "I", "Pb", "I", "I", "Pb", "I", "I", "Pb", "I", "Pd", "Pd", "Pd", "Pd", "Pd", "Pd", "Pd", "Pd", "Pd", "Pd", "Pd", "Pd", "Pd", "Pd", "Pd", "Pd", "Pd", "Pd", "Pd", "Pd", "Pd", "Pd", "Pd", "Pd", "Pd", "Pd", "Pd", "Pd", "Pd", "Pd", "Pd", "Pd", "Pd", "Pd", "Pd", "Pd", "Pd", "Pd", "Pd", "Pd", "Pd", "Pd", "Pd", "Pd", "Pd", "Pd", "Pd", "Pd", "Pd", "Pd", "Pd", "Pd", "Pd", "Pd", "Pd", "Pd", "Pd", "Pd", "Pd", "Pd", "Pd", "Pd", "Pd", "Pd", "Pd", "Pd", "Pd", "Pd", "Pd", "Pd", "Pd", "Pd"], "positions_A": [[-12.011, 3.909, 23.275], [-12.227, 6.596, 21.423], [-10.654, 4.926, 19.194], [-7.577, 4.06, 22.876], [-7.589, 6.076, 18.944], [-4.506, 4.937, 19.192], [-9.7, 7.679, 22.796], [-9.817, 10.44, 21.379], [-7.574, 9.882, 18.902], [-3.141, 3.911, 23.282], [-2.95, 6.596, 21.43], [-0.62, 5.076, 19.273], [-5.486, 7.678, 22.781], [-5.345, 10.447, 21.375], [-3.155, 9.018, 19.27], [-1.932, 5.903, 16.904], [-11.374, -0.028, 16.897], [-3.747, 3.889, 16.861], [-1.863, 1.959, 16.907], [-0.051, -0.055, 16.863], [-7.593, 3.977, 16.948], [-5.657, 1.974, 16.869], [-3.812, -0.03, 16.896], [-9.526, 1.977, 16.871], [-7.594, 0.015, 16.905], [-5.697, -1.966, 16.895], [-9.489, -1.965, 16.898], [-1.898, 0.0, 14.893], [-11.389, 1.973, 14.893], [-3.796, 5.918, 14.893], [-1.898, 3.945, 14.893], [-11.389, -1.973, 14.893], [-7.593, -1.973, 14.893], [-5.695, 3.945, 14.893], [-3.796, 1.973, 14.893], [-9.491, 3.945, 14.893], [-7.593, 1.973, 14.893], [-5.695, 0.0, 14.893], [-9.491, 0.0, 14.893], [-1.898, 1.973, 12.912], [-11.389, -3.945, 12.912], [-3.796, 0.0, 12.912], [-1.898, 5.918, 12.912], [-11.389, 0.0, 12.912], [-7.593, 0.0, 12.912], [-5.695, -1.973, 12.912], [-3.796, 3.945, 12.912], [-9.491, -1.973, 12.912], [-7.593, 3.945, 12.912], [-5.695, 1.973, 12.912], [-9.491, 1.973, 12.912], [-1.898, 3.945, 10.932], [-11.389, -1.973, 10.932], [-3.796, 1.973, 10.932], [-1.898, 0.0, 10.932], [-11.389, 1.973, 10.932], [-7.593, 1.973, 10.932], [-5.695, 0.0, 10.932], [-3.796, 5.918, 10.932], [-9.491, 0.0, 10.932], [-7.593, -1.973, 10.932], [-5.695, 3.945, 10.932], [-9.491, 3.945, 10.932], [-1.898, 5.918, 8.955], [-11.389, 0.0, 8.955], [-3.796, 3.945, 8.955], [-1.898, 1.973, 8.955], [-11.389, -3.945, 8.955], [-7.593, 3.945, 8.955], [-5.695, 1.973, 8.955], [-3.796, 0.0, 8.955], [-9.491, 1.973, 8.955], [-7.593, 0.0, 8.955], [-5.695, -1.973, 8.955], [-9.491, -1.973, 8.955], [-1.898, 0.0, 7.0], [-11.389, 1.973, 7.0], [-3.796, 5.918, 7.0], [-1.898, 3.945, 7.0], [-11.389, -1.973, 7.0], [-7.593, -1.973, 7.0], [-5.695, 3.945, 7.0], [-3.796, 1.973, 7.0], [-9.491, 3.945, 7.0], [-7.593, 1.973, 7.0], [-5.695, 0.0, 7.0], [-9.491, 0.0, 7.0]]}, "structure_after_dft": {"cell_A": [[0.0, 7.891, 0.0], [-11.389, -3.945, 0.0], [0.0, 0.0, 30.282]], "symbols": ["I", "Pb", "I", "I", "Pb", "I", "I", "Pb", "I", "I", "Pb", "I", "I", "Pb", "I", "Pd", "Pd", "Pd", "Pd", "Pd", "Pd", "Pd", "Pd", "Pd", "Pd", "Pd", "Pd", "Pd", "Pd", "Pd", "Pd", "Pd", "Pd", "Pd", "Pd", "Pd", "Pd", "Pd", "Pd", "Pd", "Pd", "Pd", "Pd", "Pd", "Pd", "Pd", "Pd", "Pd", "Pd", "Pd", "Pd", "Pd", "Pd", "Pd", "Pd", "Pd", "Pd", "Pd", "Pd", "Pd", "Pd", "Pd", "Pd", "Pd", "Pd", "Pd", "Pd", "Pd", "Pd", "Pd", "Pd", "Pd", "Pd", "Pd", "Pd", "Pd", "Pd", "Pd", "Pd", "Pd", "Pd", "Pd", "Pd", "Pd", "Pd", "Pd", "Pd"], "positions_A": [[-11.987, 3.921, 23.226], [-12.276, 6.581, 21.331], [-10.656, 4.904, 19.177], [-7.587, 3.975, 22.902], [-7.591, 6.074, 18.889], [-4.524, 4.906, 19.177], [-9.74, 7.629, 22.708], [-9.809, 10.419, 21.325], [-7.596, 9.821, 18.867], [-3.19, 3.92, 23.218], [-2.894, 6.581, 21.328], [-0.599, 5.054, 19.206], [-5.427, 7.632, 22.714], [-5.369, 10.419, 21.32], [-3.187, 9.0, 19.205], [-1.929, 5.914, 16.875], [-11.382, -0.03, 16.851], [-3.743, 3.897, 16.836], [-1.866, 1.966, 16.876], [-0.05, -0.048, 16.837], [-7.594, 3.964, 16.922], [-5.647, 1.984, 16.854], [-3.808, -0.028, 16.853], [-9.54, 1.98, 16.855], [-7.592, 0.019, 16.855], [-5.688, -1.964, 16.855], [-9.497, -1.963, 16.857], [-1.898, 0.0, 14.872], [-11.389, 1.973, 14.872], [-3.796, 5.918, 14.872], [-1.898, 3.945, 14.872], [-11.389, -1.973, 14.872], [-7.593, -1.973, 14.872], [-5.695, 3.945, 14.872], [-3.796, 1.973, 14.872], [-9.491, 3.945, 14.872], [-7.593, 1.973, 14.872], [-5.695, 0.0, 14.872], [-9.491, 0.0, 14.872], [-1.898, 1.973, 12.908], [-11.389, -3.945, 12.908], [-3.796, 0.0, 12.908], [-1.898, 5.918, 12.908], [-11.389, 0.0, 12.908], [-7.593, 0.0, 12.908], [-5.695, -1.973, 12.908], [-3.796, 3.945, 12.908], [-9.491, -1.973, 12.908], [-7.593, 3.945, 12.908], [-5.695, 1.973, 12.908], [-9.491, 1.973, 12.908], [-1.898, 3.945, 10.949], [-11.389, -1.973, 10.949], [-3.796, 1.973, 10.949], [-1.898, 0.0, 10.949], [-11.389, 1.973, 10.949], [-7.593, 1.973, 10.949], [-5.695, 0.0, 10.949], [-3.796, 5.918, 10.949], [-9.491, 0.0, 10.949], [-7.593, -1.973, 10.949], [-5.695, 3.945, 10.949], [-9.491, 3.945, 10.949], [-1.898, 5.918, 8.999], [-11.389, 0.0, 8.999], [-3.796, 3.945, 8.999], [-1.898, 1.973, 8.999], [-11.389, -3.945, 8.999], [-7.593, 3.945, 8.999], [-5.695, 1.973, 8.999], [-3.796, 0.0, 8.999], [-9.491, 1.973, 8.999], [-7.593, 0.0, 8.999], [-5.695, -1.973, 8.999], [-9.491, -1.973, 8.999], [-1.898, 0.0, 7.055], [-11.389, 1.973, 7.055], [-3.796, 5.918, 7.055], [-1.898, 3.945, 7.055], [-11.389, -1.973, 7.055], [-7.593, -1.973, 7.055], [-5.695, 3.945, 7.055], [-3.796, 1.973, 7.055], [-9.491, 3.945, 7.055], [-7.593, 1.973, 7.055], [-5.695, 0.0, 7.055], [-9.491, 0.0, 7.055]]}}], "notes_on_the_results": {"notes": ["a bond in the sheet has changed by over 10%, so the barriers only say where the free sheet's edges would lie"]}, "run_times": ["starting structure from the learned potential PET-MAD, 2 runs (75 to 87 atoms): 92 to 144 s each on 16 vCPUs (AMD EPYC).", "r²SCAN+rVV10 relaxation in our DFT code, 2 runs (75 to 87 atoms): 392 to 812 s each on 16 vCPUs (AMD EPYC).", "r²SCAN+rVV10 single point in our DFT code, 2 runs (75 to 87 atoms): 127 to 245 s each on 60 vCPUs (AMD EPYC).", "r²SCAN+rVV10 single points on the whole and its two parts in our DFT code, 2 runs (75 to 87 atoms): 212 to 305 s each on 16 vCPUs (AMD EPYC).", "HSE06 run on the free sheet of PbI₂ for its spin–orbit shifts, without the coupling, started from r²SCAN, in our DFT code (3 atoms): 760 s on 16 vCPUs (Intel Xeon).", "HSE06 run on the free sheet of PbI₂ for its spin–orbit shifts, with the coupling, started from r²SCAN, in our DFT code (3 atoms): 3,174 s on 16 vCPUs (Intel Xeon)."]}